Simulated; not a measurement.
{"formula": "HfZrTiNi2Pd2As4", "space_group": "Pm", "property": "electric field gradients and quadrupole couplings", "method": {"name": "r²SCAN", "program": "our DFT code", "known_error": "In our tests on 74 crystals, 83 quadrupole couplings of various elements lay typically 10% from the measured ones, and within 25% four times in five, though small ones can be far off."}, "notes": ["The gradients are for atoms at rest. Vzz is the tensor's principal value of largest size. A coupling is the size of eQVzz/h, for the isotope's tabulated quadrupole moment Q (Stone, IAEA, INDC(NDS)-0833, 2021). A site's number counts its element's sites in the structure's order.", "Spin–orbit coupling is left out, which can move the gradients at and beside Hf. In our tests it moved some heavy elements' by next to nothing, and Bi's in Bi₂Se₃ by over half."], "caution": "Some of these results are doubtful; see the notes after them.", "values": {"sites": {"Hf": {"Vzz_1e21_V_per_m2": -7.34, "asymmetry": 0.09, "isotope": "177Hf", "quadrupole_coupling_size_MHz": 598, "highest_NQR_line_MHz": 128}, "Zr": {"Vzz_1e21_V_per_m2": 4.83, "asymmetry": 0.69, "isotope": "91Zr", "quadrupole_coupling_size_MHz": 20.6, "highest_NQR_line_MHz": 5.73}, "Ti": {"Vzz_1e21_V_per_m2": -1.45, "asymmetry": 0.53, "isotope": "49Ti", "quadrupole_coupling_size_MHz": 8.66, "highest_NQR_line_MHz": 1.8}, "Ni1": {"Vzz_1e21_V_per_m2": 3.34, "asymmetry": 0.32, "isotope": "61Ni", "quadrupole_coupling_size_MHz": 13.1, "highest_NQR_line_MHz": 6.66}, "Ni2": {"Vzz_1e21_V_per_m2": 1.06, "asymmetry": 0.08, "isotope": "61Ni", "quadrupole_coupling_size_MHz": 4.17, "highest_NQR_line_MHz": 2.09}, "Pd1": {"Vzz_1e21_V_per_m2": null}, "Pd2": {"Vzz_1e21_V_per_m2": null}, "As1": {"Vzz_1e21_V_per_m2": 14.0, "asymmetry": 0.68, "Vzz_axis": "at 54° to its shortest bond (to Ni)", "isotope": "75As", "quadrupole_coupling_size_MHz": 105, "highest_NQR_line_MHz": 56.6}, "As2": {"Vzz_1e21_V_per_m2": -2.39, "asymmetry": 0.36, "Vzz_axis": "along b", "isotope": "75As", "quadrupole_coupling_size_MHz": 18.0, "highest_NQR_line_MHz": 9.19}, "As3": {"Vzz_1e21_V_per_m2": 5.61, "asymmetry": 0.39, "Vzz_axis": "towards a neighbouring Ni", "isotope": "75As", "quadrupole_coupling_size_MHz": 42.2, "highest_NQR_line_MHz": 21.6}, "As4": {"Vzz_1e21_V_per_m2": 9.93, "asymmetry": 0.03, "Vzz_axis": "at 15° to its shortest bond (to Ni)", "isotope": "75As", "quadrupole_coupling_size_MHz": 74.7, "highest_NQR_line_MHz": 37.3}}}, "structure": {"cell": {"a": 6.413, "b": 3.801, "c": 7.486, "beta": 91.33}, "sites": [["Hf", "1a", 0, 0, 0], ["Zr", "1b", 0.0735, 0.5, 0.3805], ["Ti", "1a", 0.5042, 0, 0.8843], ["Ni", "1b", 0.1666, 0.5, 0.7526], ["Ni", "1b", 0.6865, 0.5, 0.1293], ["Pd", "1a", 0.3888, 0, 0.2675], ["Pd", "1a", 0.8994, 0, 0.6287], ["As", "1a", 0.3064, 0, 0.5939], ["As", "1a", 0.777, 0, 0.3044], ["As", "1b", 0.2997, 0.5, 0.0526], ["As", "1b", 0.7663, 0.5, 0.8176]], "relaxed_in": "r²SCAN", "starting_structure": "a calculated one from the Open Quantum Materials Database"}, "ground_state": {"method": "r²SCAN", "program": "our DFT code", "energy_above_hull_meV_per_atom": 21, "magnetic_order": "none"}, "notes_on_the_results": {"notes": ["In 10²¹ V/m², Vzz comes out as −3.97 (asymmetry 0.89) at Pd1 and −3.45 (asymmetry 0.17) at Pd2. That isn't given as a value, since it's what is left of large parts that cancel, on which our codes have disagreed.", "By Löwdin's projections, As1's p orbital along the axis of Vzz holds 1.17 electrons, and the two across it 1.32 each on average; As3's p orbital along the axis of Vzz holds 1.30 electrons, and the two across it 1.32 each on average; As4's p orbital along the axis of Vzz holds 1.23 electrons, and the two across it 1.32 each on average. These counts move charge from anions to cations, so they compare only between sites with like neighbours, and to about 0.03 electron. In our tests an imbalance of under 0.2 electron followed the gradient poorly.", "The gradient at Ni1 and Ni2 is less sure than the known error says. In our repeats of gradients over 0.3 × 10²¹ V/m² that passed our other checks, our DFT code's and VASP's sizes differed by over a quarter at 17 of 48 sites of Ni and 12 of 44 of Ir, against 4% of all others.", "At Hf, Zr, Ti, Ni1 and Ni2, a coarser mesh of k-points may change the gradient by up to a quarter, or by 0.04 × 10²¹ V/m² where it is small.", "Where the asymmetry is near 1, Vzz's sign and axis say little."]}, "run_times": {"this_property": ["Our DFT code, r²SCAN single point with electric field gradients, 2 runs (11 atoms): 48 s (480 k-points) and 2.1 min (1,008 k-points) on 16 vCPUs (Intel Xeon).", "Our DFT code, r²SCAN single point (11 atoms, 480 k-points): 46 s on 16 vCPUs (Intel Xeon).", "Together these used 59 vCPU-minutes."]}}